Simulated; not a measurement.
{"property": "core-level binding energies and their shifts (XPS)", "surface": "Si₀.₅Ge₀.₅(100)-(2×1), with one H on each dimer atom", "species": "What this step leaves on the surface.", "step": "Ligand exchange on a hydrogen-ended face, on Si₀.₅Ge₀.₅(100)-(2×1), with one H on each dimer atom: SiH₃(NiPr₂) binds at Si–H and loses NiPr₂ as HNiPr₂", "equation": "Si–H* + SiH₃(NiPr₂) → Si–SiH₃* + HNiPr₂", "notation": "A star marks what is bound to the surface. NiPr₂ is diisopropylamido.", "molecules": ["SiH₃(NiPr₂), (diisopropylamino)silane (DIPAS)", "HNiPr₂, diisopropylamine"], "structure_from": "r²SCAN+rVV10 in our DFT code relaxed it, after a search with a learned potential. In that functional the step's energy is -0.03 eV, where a negative one is downhill. That doesn't show that the step occurs, and the product may have lower forms.", "series": ["Core levels after a step on several surfaces: SiH₃(NiPr₂) binds at X–H and loses NiPr₂ as HNiPr₂, changing the surface"], "slab": "The slab was cut from the bulk crystal, with 7 atomic layers and an H-capped back. The lowest 2 layers and their H are held. Here its cell has 29 Si, 28 Ge and 26 H in all, on 1.22 nm², which makes 0.82 of the added species per nm². The alloy is one random arrangement, with each layer half Ge and every dimer Si–Ge, whereas Ge gathers at a real face.", "definition": "A binding energy is the energy that takes one electron out of that atom's core shell, with the other electrons relaxed and the nuclei held, as in the main line of an X-ray photoelectron spectrum (XPS). It counts from the clean face's vacuum level, with the substrate's own lines held where they are on the clean face, as spectra are aligned in practice. A measured spectrum counts from the sample's Fermi level, and so lies several eV lower, so it's the distances between the lines here, the substrate's included, that compare with one. A shift is this line less the other, so that a positive one is a higher binding energy. Its initial-state part is the change in the depth of the shell's Kohn–Sham level without a hole, and its final-state part is the rest, which is negative where the hole is better screened. Satellites, multiplets and vibrations are left out.", "method": "Plane-wave PAW DFT in VASP 6.6.1, in r²SCAN, HSE06 and PBEsol, all on that one structure, with a cutoff of 450 eV, real-space projectors, Gaussian smearing of 0.05 eV, a shifted 2×2 mesh, and the Coulomb kernel cut off across the vacuum. The PAW files are Si_GW, Ge_d and H. Each energy is the difference of two self-consistent total energies, with and without the hole (ΔSCF). The hole is spherical and has no spin, and the rest of the core is frozen. The runs have no spin. The electron leaves the slab. Our own classical correction turns the thin slab, with a hole in every cell, into a thick solid with one hole. It treats the hole as a charge in a layered dielectric (after Komsa and Pasquarello, Phys. Rev. Lett. 110, 095505, 2013), whose permittivity is the slab's own answer to a field in r²SCAN. With a hole the bands' fillings are held, with few or no empty bands, so VASP's warnings of too few bands and of their order are expected. The energy is minimised until a step gains under 3 meV, or for at most 16 steps (twice, if those still gain over 30), in PBEsol from the ground state's orbitals, and then in each other functional from the last one's. That aims at the state which grows out of the ground state, though where the hole pulls an empty level down, electrons can drift into it. Ge's 3d shell is in the valence, so a hole in its 3p shell stands in for one in 3d. HSE06 took one point of that mesh, plus r²SCAN's change from there to the whole mesh. Charges are Bader's, from critic2, and count the hole's own. They're only a rough guide to a shift, since a hole makes its atom's basin swell, and the border between two atoms of one element moves easily. So a species' gain of Bader electrons overstates what the hole draws from the slab, most of all where its atom is bonded to the surface. A bond here is a distance within about 0.4 Å of the sum of two covalent radii. For H that is 0.3 Å, so a line's fragment may be named without an H that bridges to the surface.", "scale": "The calculation gives only differences, so each functional is made to match one measured line of each element, which no shift depends on: Si 2p3/2 at 107.1 eV in SiH4 gas (our estimate from the 107.3 eV that Ozaki et al., 2016 give for Si 2p, which we take for the doublet's centre); Ge 3d5/2 at 36.85 eV in GeH4 gas (our estimate from the unresolved doublet's 36.9 eV in Perry and Jolly, 1973, on a later calibration).", "known_errors": "Our lab check was on bare and ended faces of Si, Ge, diamond and SiC, small organic molecules on Si and Ge, and bare III–V faces. r²SCAN missed 31 measured shifts between two lines of one element in one sample by 0.12 eV on average, or 25% of their mean size (HSE06 by 0.12 eV and PBEsol by 0.14 eV), and by 0.6 at most, and had the right sign in 24 of the 25 of 0.2 eV or more. It missed 6 distances between lines of unlike elements by 0.17 eV on average, or 0.06% (HSE06 by 0.16 eV and PBEsol by 0.24 eV), and by 0.3 at most. In a change of those from one species or surface to another it missed by 0.23 eV, or 25% of the changes' mean size. That met our own marks. It had no case like this one, with such a species on this sort of substrate, so these values' errors may be larger. On the molecules by which we chose the PAW files, r²SCAN's shifts differed on average from those of all-electron PySCF, whose whole core relaxes, by 0.18 eV for Si (7%; 6 molecules; 0.11 eV in the final-state part alone) and 0.04 eV for Ge (1%; 5 molecules; 0.10 eV in the final-state part alone). In tests on a few insulators and semiconductors, a line moved by 0.03 eV on average and 0.16 at most with the holes twice as far apart, at the same coverage (21 holes, in PBEsol); by 0.03 eV on average and 0.10 at most with a thicker slab (9 holes, in PBEsol); by 0.01 eV on average and 0.08 at most with a finer k-mesh (15 holes, in PBEsol); by 0.03 eV on average and 0.13 at most with a cutoff of 600 eV and exact projectors (9 holes, in r²SCAN). Between our thin slabs of one compound, the distance of the substrate's own lines from each other varies by up to about 0.4 eV (0.7 in SrTiO₃). No shift of a surface species from a free molecule was checked against measurements, and such a one also has the error of the face's vacuum level. The lines are for this coverage, and include the field of the species in the other cells. In three PBEsol tests outside metals, a quarter of the coverage moved a line by 0.14 to 0.37 eV, or 14 to 27% of the species' change to the vacuum level. A line also depends on its structure: bonds 0.02 Å shorter moved one molecule's Hf 4f by 0.22 eV.", "substrate": {"about": "Its own lines are of a hole on one atom near the clean slab's middle, which is only 4 Å under its outermost atoms, moved by their initial-state shifts to the mean of that element's atoms there.", "binding_energy_eV": {"Si 2p3/2": {"r²SCAN": 103.95, "HSE06": 104.0, "PBEsol": 104.08}, "Ge 3d5/2": {"r²SCAN": 33.63, "HSE06": 33.68, "PBEsol": 33.69}}, "standard_deviation_of_those_atoms'_levels_in_r²SCAN_eV": {"Si": 0.18, "Ge": 0.12}, "electronic_permittivity_in_the_slab's_middle_in_r²SCAN": 12.2, "change_of_the_vacuum_level_from_the_clean_face's_in_r²SCAN_eV": 0.02}, "lines": [{"line": "Si 2p3/2", "atom": "Si1", "which_is": "Si in SiH3, bonded to 3 H, and to Si of the surface", "atoms_like_it_with_itself": 1, "bond_lengths_ang": {"H": [1.49, 1.49, 1.49], "surface Si": [2.33]}, "height_over_the_clean_face's_outermost_heavy_atom_ang": 2.2, "binding_energy_eV": {"r²SCAN": 104.76, "HSE06": 104.78, "PBEsol": 104.74}, "shifts": [{"from": "the substrate's own line", "eV": {"r²SCAN": 0.81, "HSE06": 0.78, "PBEsol": 0.66}, "initial-state_part_in_r²SCAN_eV": -0.42, "final-state_part_in_r²SCAN_eV": 1.23}, {"from": "free SiH3(NiPr2)'s Si bonded to 3 H and N", "eV": {"r²SCAN": -1.65, "HSE06": -1.66, "PBEsol": -1.64}, "initial-state_part_in_r²SCAN_eV": 0.37, "final-state_part_in_r²SCAN_eV": -2.02}], "in_r²SCAN": {"bader_charge_without_and_with_the_hole_e": [1.94, 0.86], "species'_gain_of_bader_electrons_with_the_hole": 0.87, "correction_for_the_hole's_images_already_included_eV": 2.67}}, {"line": "Si 2p3/2", "atom": "Si2", "which_is": "surface Si bonded to Si and 2 Ge, and to Si of the species", "atoms_like_it_with_itself": 1, "bond_lengths_ang": {"Si": [2.36], "Ge": [2.4, 2.45], "species Si": [2.33]}, "height_over_the_clean_face's_outermost_heavy_atom_ang": 0.0, "binding_energy_eV": {"r²SCAN": 103.96, "HSE06": 104.03, "PBEsol": 104.1}, "shifts": [{"from": "the substrate's own line", "eV": {"r²SCAN": 0.01, "HSE06": 0.03, "PBEsol": 0.02}, "initial-state_part_in_r²SCAN_eV": -0.1, "final-state_part_in_r²SCAN_eV": 0.11}], "in_r²SCAN": {"bader_charge_without_and_with_the_hole_e": [0.15, -1.09], "correction_for_the_hole's_images_already_included_eV": 2.34}}], "agreement_of_the_functionals": {"shifts_whose_sign_they_agree_on": 2, "shifts_whose_sign_they_disagree_on": 0, "other_shifts_within_0.1_eV_of_zero_in_one_or_more": 1, "their_mean_span": "0.06 eV, or 7% of the shifts' mean size"}, "clean_face's_top_atoms'_binding_energies_in_r²SCAN_eV": ["Si bonded to H and 3 Ge, 0.0 Å deep: 104.17", "Si bonded to H, Si and 2 Ge, 0.1 Å deep: 104.14", "Si bonded to H, 2 Si and Ge, 0.1 Å deep: 104.13", "Si bonded to Si and 3 Ge, 1.3 Å deep: 103.95"], "structure": {"about": "In Å, with z along the outward normal. The atoms with lines are numbered, and the rest of the species and the slab's nearest atoms follow.", "cell_ang": [[11.067, 0.0, 0.0], [0.0, 11.067, 0.0], [0.0, 0.0, 23.0]], "atoms": ["Si1 0.00 0.00 0.00", "Si2 0.47 -0.65 -2.19", "H -0.84 1.22 0.01", "H 1.27 0.29 0.72", "H -0.72 -1.09 0.72", "Si 1.40 1.10 -3.47", "Ge -1.36 -1.65 -3.37", "Ge 2.18 -2.41 -2.16", "H -2.94 2.82 -0.74", "H 2.78 2.43 -0.77", "H -2.76 -3.21 -0.73", "H 2.59 -2.74 -0.72", "Si 2.69 -0.19 -4.96"]}, "run_times": ["the ground state of a slab in VASP, in PBEsol and then r²SCAN, with its answer to a field (83 atoms): 977 s on 16 vCPUs (AMD EPYC).", "the ground state of a slab in VASP, in PBEsol and then r²SCAN and then HSE06 (83 atoms): 1,135 s on 16 vCPUs (AMD EPYC).", "a core hole of a slab in VASP, in PBEsol and then r²SCAN, 2 runs (83 atoms): 308 to 389 s each on 16 vCPUs (AMD EPYC, Intel Xeon).", "a core hole of a slab in VASP, in PBEsol and then r²SCAN and then HSE06, 2 runs (83 atoms): 952 to 1,074 s each on 16 vCPUs (AMD EPYC)."]}